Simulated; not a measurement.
{"film": "organosilicate glass (SiCOH) with one methyl group to three Si", "guest": "In", "charge": "+1", "method": "Plane-wave PAW DFT in our DFT code, at Γ, in fixed periodic cells with one added atom of the guest. Many starts were proposed by a learned potential, and r²SCAN found every structure here, with a cutoff of 330 eV, coarse grids and a held total spin. Energies are single points at those structures, with a free spin and the program's search for lower electronic states, in r²SCAN, r²SCAN+rVV10 and PBEsol at 570 eV, and in HSE06 and DD-PBE0 at 510 eV. (The cutoffs are smooth, and the program's warnings quote their upper ends, 10% higher.) Another method may prefer another site, spin or path than r²SCAN's. DD-PBE0 is PBE0 with 1/ε∞ of exact exchange, here 0.48. A full shell with a wide gap was tested for a magnetic state only in r²SCAN. There is no spin–orbit coupling, and no thermal or zero-point term. A cell's highest filled and lowest empty Kohn–Sham levels are given where they lie at the guest, shifted for its images, which can put them outside the gap.", "cells": "The film is modelled by 5 periodic cells, with no surface, which were chosen from 12 for a low energy and a wide gap. Each was built from chosen groups, with no dangling bond, by Wooten, Winer and Weaire's bond switching on our own rough springs, at a chosen 1.72 g/cm³, so its chemistry is assumed, and a deposited film has more defects. The learned potential PET-MAD-S 1.6 then relaxed each, with or without a brief anneal, and kept whichever of 60 or more local disturbances lowered it, and r²SCAN+rVV10 relaxed it to zero stress. This record uses 3 of them.", "check_against_measurements": "This film and charge haven't been checked. In the method's main check, which it missed, singly charged ions' barriers in SiO₂ and As₂Se₃ were about a quarter too low. Six looser comparisons were from 56% too low to 31% too high, and four disputed or doubtful measurements were missed by factors of 2 to 9.", "known_errors": "Cells' barriers scatter by a median 21% of their mean. A missed chain leaves a barrier too high, and a missed site too low. Searched twice as hard from another seed, 11 barriers under 2.8 eV moved by a mean of 7% (37% at worst). Higher ones are usually too high: 11 moved by a mean of 12% (39% at worst), mostly downwards. The RPA, at r²SCAN's structures, differed from 113 full shells' barriers by a mean of 4%, and VASP's r²SCAN from 14 barriers by 1%. In cells four times as large, 9 barriers at charge +1 moved by a mean of 1.4%, and 3 other saddles weren't found again. Real films have rarer and deeper traps, and other defects, than a few small cells do.", "film_alone": {"atoms_in_a_cell": {"Si": 30, "C": 10, "O": 55, "H": 30}, "density_g_per_cm3": 1.79, "r²SCAN_permittivity_at_Γ_as_a_median_of_three_cells": {"static": 3.27, "optical": 2.07}, "gap_at_Γ_eV": {"r²SCAN": 6.36, "r²SCAN+rVV10": 6.22, "PBEsol": 5.68, "HSE06": 7.25, "DD-PBE0": 10.12}}, "definitions": "A cell's barrier is the highest top on the lowest chain of hops found that takes the guest from its lowest site to a site at least 10 Å away, and counts from the lowest site. The search, in r²SCAN, pulled the guest from the low sites in many directions, ran elastic bands between some of them, converged the saddles that mattered, and relaxed to both sides of each. The other methods were run only at the first site and r²SCAN's one or two highest tops, so they can miss their own highest. It's that atom's own barrier, with no field and no other defect. The charge is the whole cell's, and the barrier has no correction for its images. The film's strain energy is that of its atoms as they stand, with the guest taken away, over the untouched film. Its lasting change compares the last site with the first, each emptied and relaxed. Two of the film's atoms count as bonded up to 0.33 Å over their covalent radii's sum, unless both are Si, Ge, B or P and they share two or more N, O or C neighbours. A bond is listed as broken or made only if their distance also changes by over 0.5 Å, and a metal's contacts with metals, Si or Ge aren't listed.", "this_charge's_mean_energy_over_the_stablest_at_mid-gap_eV": {"r²SCAN": 0.0, "HSE06": 0.0}, "mean_barrier_eV": {"r²SCAN": 0.57, "r²SCAN+rVV10": 0.56, "PBEsol": 0.5, "HSE06": 0.57, "DD-PBE0": 0.57}, "methods_spread_percent_of_r²SCAN's": 12, "methods_agree_on_the_cells'_order": true, "rates": {"about": "log₁₀ of the rate a second of such a move, from each method's mean barrier, with an assumed prefactor of 10¹³ a second, no field, and the film and the charge unchanged. An error of 0.2 eV is 1.5 powers of ten at 400 °C.", "100 °C": {"r²SCAN": 5.3, "r²SCAN+rVV10": 5.4, "PBEsol": 6.2, "HSE06": 5.3, "DD-PBE0": 5.3, "r²SCAN's_slowest_and_fastest_cells": [3.6, 6.4]}, "400 °C": {"r²SCAN": 8.7, "r²SCAN+rVV10": 8.8, "PBEsol": 9.3, "HSE06": 8.7, "DD-PBE0": 8.7, "r²SCAN's_slowest_and_fastest_cells": [7.8, 9.3]}}, "by_cell": {"cell 1": {"search": "145 pulls and 13 bands met 31 sites and 10 converged saddles, in 5,114 force calls, of which the last 3,669 gained little or nothing.", "barrier_eV": {"r²SCAN": 0.51, "r²SCAN+rVV10": 0.53, "PBEsol": 0.51, "HSE06": 0.49, "DD-PBE0": 0.52}, "r²SCAN": {"lowest_site": {"film's_bonds_changed": "none", "neighbours_Å": "none (the nearest is O at 2.76)", "guest's_Bader_charge_e": 0.91, "cell's_moment_μB": 0, "lowest_empty_level": {"over_the_film's_valence_edge_eV": 4.27, "share_on_the_guest": 0.58}, "film's_strain_energy_eV": 0.25, "atoms_within_3.6_Å_of_the_guest_xyz": "O 2.03 -0.23 -1.85; O -1.60 -2.27 0.50; O 0.40 -1.87 2.08; O 0.84 3.02 0.31; H -2.85 -0.27 -1.45; H -1.82 -1.42 -2.33; Si 2.60 -1.71 -1.50; O 3.03 -1.67 0.06; O 1.35 -2.71 -1.69; H -1.50 2.19 2.27; Si -0.99 -2.78 1.94; C -2.77 -1.29 -1.82; O 1.93 2.33 -1.95"}, "highest_top": {"distance_from_the_lowest_site_Å": 4.7, "film's_bonds_changed_since_then": "none", "neighbours_Å": "none (the nearest is H at 2.71)", "guest's_Bader_charge_e": 0.91, "cell's_moment_μB": 0, "film's_strain_energy_eV": 0.27, "atoms_within_3.6_Å_of_the_guest_xyz": "H -1.35 2.23 -0.71; H 1.49 -0.17 2.26; H -0.68 -1.84 -2.07; O -2.69 -1.07 0.39; H -1.45 2.29 1.08; H -1.70 -0.42 -2.47; C -1.22 2.87 0.18; O 1.75 0.83 -2.49; H 0.68 -3.12 -0.08; C -1.70 -1.50 -2.27; O 1.29 2.91 -0.97"}, "hops": [{"top_eV": 0.51, "neighbours_at_the_top_Å": "none (the nearest is H at 2.71)", "next_site_eV": 0.22, "neighbours_there_Å": "O 2.50", "guest_moves_Å": 4.9, "film's_largest_move_Å": 0.2, "lesser_sites_passed": 3}, {"top_eV": 0.5, "neighbours_at_the_top_Å": "O 2.53", "next_site_eV": 0.22, "neighbours_there_Å": "O 2.62", "guest_moves_Å": 5.8, "film's_largest_move_Å": 0.3, "lesser_sites_passed": 1}], "film's_bonds_changed_at_the_end": "none", "lasting_change_in_the_film_eV": 0.0}}, "cell 2": {"search": "173 pulls and 9 bands met 41 sites and 11 converged saddles, in 4,568 force calls, of which the last 3,727 gained little or nothing.", "barrier_eV": {"r²SCAN": 0.69, "r²SCAN+rVV10": 0.69, "PBEsol": 0.64, "HSE06": 0.71, "DD-PBE0": 0.71}, "r²SCAN": {"lowest_site": {"film's_bonds_changed": "none", "neighbours_Å": "O 2.48", "guest's_Bader_charge_e": 0.89, "cell's_moment_μB": 0, "lowest_empty_level": {"over_the_film's_valence_edge_eV": 4.23, "share_on_the_guest": 0.57}, "film's_strain_energy_eV": 0.33, "atoms_within_3.6_Å_of_the_guest_xyz": "O -0.19 1.17 2.18; O 1.49 1.98 -1.15; O 1.71 -0.50 2.33; O 1.59 -0.07 -2.78; H -2.72 -1.42 -1.29; H 1.87 -2.75 0.23; H 3.00 -1.48 -0.30; Si 1.08 0.75 3.17; H -1.10 -1.59 -3.00; Si 2.38 1.27 -2.36"}, "highest_top": {"distance_from_the_lowest_site_Å": 8.3, "film's_bonds_changed_since_then": "none", "neighbours_Å": "O 2.48, O 2.61", "guest's_Bader_charge_e": 0.87, "cell's_moment_μB": 0, "lowest_empty_level": {"over_the_film's_valence_edge_eV": 3.71, "share_on_the_guest": 0.59}, "film's_strain_energy_eV": 0.44, "atoms_within_3.6_Å_of_the_guest_xyz": "O -1.92 -1.41 0.69; O -1.11 -1.63 -1.71; H 1.77 1.86 0.91; H 1.84 2.01 -0.86; H -1.58 1.37 2.15; C 2.43 1.87 0.05; H 2.98 0.93 -0.01; H 0.81 0.60 -2.99; Si -1.88 -2.49 -0.55; O -2.16 0.57 -2.44; Si -1.30 -0.67 -3.04; C -2.02 0.54 2.71; H -1.23 0.00 3.23; Si -3.00 -0.62 1.68"}, "hops": [{"top_eV": 0.65, "neighbours_at_the_top_Å": "O 2.66", "next_site_eV": 0.23, "neighbours_there_Å": "none (the nearest is O at 2.69)", "guest_moves_Å": 8.2, "film's_largest_move_Å": 0.6, "lesser_sites_passed": 2}, {"top_eV": 0.69, "neighbours_at_the_top_Å": "O 2.48, O 2.61", "next_site_eV": 0.25, "neighbours_there_Å": "O 2.68", "guest_moves_Å": 6.9, "film's_largest_move_Å": 0.7, "lesser_sites_passed": 2}], "film's_bonds_changed_at_the_end": "none", "lasting_change_in_the_film_eV": 0.0}}, "cell 3": {"search": "172 pulls and 5 bands met 25 sites and 10 converged saddles, in 4,738 force calls, of which the last 3,598 gained little or nothing.", "barrier_eV": {"r²SCAN": 0.49, "r²SCAN+rVV10": 0.47, "PBEsol": 0.36, "HSE06": 0.5, "DD-PBE0": 0.5}, "r²SCAN": {"lowest_site": {"film's_bonds_changed": "none", "neighbours_Å": "O 2.59", "guest's_Bader_charge_e": 0.89, "cell's_moment_μB": 0, "lowest_empty_level": {"over_the_film's_valence_edge_eV": 4.46, "share_on_the_guest": 0.56}, "film's_strain_energy_eV": 0.32, "atoms_within_3.6_Å_of_the_guest_xyz": "O -0.96 0.98 2.20; O 1.50 0.42 2.26; O -0.33 2.94 -0.56; O 2.86 0.96 -1.08; H 2.38 -2.10 0.57; O -3.08 0.35 0.91; O 0.90 1.73 -2.61; H 1.11 -2.63 1.69; Si 0.43 1.44 2.98; Si -2.49 1.49 1.91; O 1.79 -0.70 -2.91; C 2.14 -2.29 1.62; Si 2.25 0.82 -2.60"}, "highest_top": {"distance_from_the_lowest_site_Å": 10.1, "film's_bonds_changed_since_then": "none", "neighbours_Å": "O 2.55, O 2.64", "guest's_Bader_charge_e": 0.91, "cell's_moment_μB": 0, "highest_filled_level": {"over_the_film's_valence_edge_eV": -0.29, "share_on_the_guest": 0.57}, "lowest_empty_level": {"over_the_film's_valence_edge_eV": 4.35, "share_on_the_guest": 0.55}, "film's_strain_energy_eV": 0.47, "atoms_within_3.6_Å_of_the_guest_xyz": "O -1.38 -0.97 1.91; O 0.18 -1.93 -1.79; O 1.41 0.24 -2.40; H 1.24 1.19 2.34; H 1.27 2.40 1.05; O -1.80 1.57 1.92; O 1.56 2.47 -1.07; O -1.03 2.59 -1.53; C 1.00 2.22 2.09; H 2.38 -2.16 -0.20; Si -2.55 0.16 2.12; O 0.03 -3.04 1.38; Si 0.86 -1.13 -3.06; Si 2.45 1.37 -1.86"}, "hops": [{"top_eV": 0.32, "neighbours_at_the_top_Å": "O 2.64", "next_site_eV": 0.07, "neighbours_there_Å": "O 2.52", "guest_moves_Å": 5.4, "film's_largest_move_Å": 0.4, "lesser_sites_passed": 1}, {"top_eV": 0.42, "neighbours_at_the_top_Å": "O 2.62, O 2.66, O 2.67", "next_site_eV": 0.1, "neighbours_there_Å": "none (the nearest is O at 2.70)", "guest_moves_Å": 4.8, "film's_largest_move_Å": 0.7, "lesser_sites_passed": 1}, {"top_eV": 0.49, "neighbours_at_the_top_Å": "O 2.55, O 2.64", "next_site_eV": 0.37, "neighbours_there_Å": "O 2.51", "guest_moves_Å": 5.8, "film's_largest_move_Å": 1.4, "lesser_sites_passed": 1}], "film's_bonds_changed_at_the_end": "none", "lasting_change_in_the_film_eV": 0.0}}}, "run_times": ["further relaxations at one charge, in r²SCAN at the searches' cutoff, in our DFT code, 3 runs (126 atoms): 634 to 669 s each on 8 vCPUs (AMD EPYC).", "a stretch of the search for hops, in r²SCAN at the searches' cutoff, in our DFT code, 4 runs (126 atoms): 812 to 7,357 s each on 16 vCPUs (AMD EPYC, AMD EPYC 9755, Intel Xeon 6975P-C).", "single points in r²SCAN, with the search for lower states, in our DFT code, 6 runs (125 to 126 atoms): 105 to 360 s each on 8 vCPUs (AMD EPYC, AMD EPYC 9755, Intel Xeon).", "single points in r²SCAN, then r²SCAN+rVV10, then PBEsol, with the search for lower states, in our DFT code, 9 runs (126 atoms): 64 to 151 s each on 8 vCPUs (AMD EPYC, AMD EPYC 9755, Intel Xeon).", "single points in HSE06, then DD-PBE0, with the search for lower states, in our DFT code, 4 runs (126 atoms): 15 to 19 s each on one H100.", "single points in HSE06, then DD-PBE0, with the search for lower states, in our DFT code, 5 runs (126 atoms): 231 to 926 s each on 16 vCPUs (Intel Xeon).", "relaxations of the film with the guest taken out, in r²SCAN at the searches' cutoff, in our DFT code, 3 runs (125 atoms): 244 to 447 s each on 4 vCPUs (Intel Xeon)."]}